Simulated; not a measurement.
{"formula": "Li6CuB4O10", "space_group": "P-1", "property": "band gap", "method": {"name": "HSE06, without phonons or spin–orbit coupling", "program": "dft", "known_error": "In our tests on nine magnetic oxides of copper, HSE06's gap was always wider than the measured one, by 1.4 eV on average."}, "notes": ["The least direct gap is taken within one spin.", "Excitations within a partly filled d shell can absorb light far below this gap.", "Coordinates of k are in the reciprocal axes of the conventional cell.", "The remaining notes are on the crystal's structure and ground state.", "r²SCAN can choose the wrong magnetic order, or give one to a crystal that really has none."], "caution": "The crystal's structure or ground state is in some doubt; see the notes after the results.", "values": {"band_gap_eV": 4.3, "gap_type": "between opposite spins", "valence_top_at": "zone-boundary point k = (0, 0.5, 0)", "conduction_bottom_at": "zone-boundary point k = (0, 0, 0.5)", "least_direct_gap_eV": 4.94, "least_direct_gap_at": "zone-boundary point k = (0.5, 0.5, 0)", "sizes_of_the_largest_moments_within_atomic_spheres_μB": {"Cu": 0.75}}, "structure": {"cell": {"a": 3.285, "b": 6.686, "c": 9.246, "alpha": 78.58, "beta": 90.11, "gamma": 86.31}, "sites": [["Li", "2i", 0.0285, 0.4798, 0.3555], ["Li", "2i", 0.4316, 0.7903, 0.531], ["Li", "2i", 0.4805, 0.6531, 0.1245], ["Cu", "1a", 0, 0, 0], ["B", "2i", 0.1275, 0.1483, 0.6852], ["B", "2i", 0.3769, 0.7771, 0.7886], ["O", "2i", 0.031, 0.2014, 0.816], ["O", "2i", 0.0561, 0.2806, 0.5546], ["O", "2i", 0.328, 0.959, 0.6761], ["O", "2i", 0.3225, 0.7851, 0.9311], ["O", "2i", 0.4707, 0.6066, 0.7326]], "relaxed_in": "r²SCAN", "starting_structure": "a calculated one from the Materials Project"}, "ground_state": {"method": "r²SCAN", "program": "dft", "energy_above_hull_meV_per_atom": 11, "band_gap_eV": 1.94, "magnetic_order": "ferromagnetic", "kind_of_order_is_decided_in_this_method": false}, "notes_on_the_results": {"notes": ["The valence top is in the majority spin, and the conduction bottom in the other.", "The remaining notes are on the crystal's structure and ground state.", "The magnetic order is undecided, since the lowest states are too close to rank with confidence."]}, "run_times": {"this_property": ["HSE06 single point with band energies (21 atoms, 36 k-points, bands at 10 k-points, spin-polarised): 43 s on 16 vCPUs (AMD EPYC)."]}}